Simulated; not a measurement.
{"formula": "V3O3(PO4)2", "space_group": "P2_1/c", "property": "magnetic ground state among collinear orders", "method": {"name": "r²SCAN+U (U = 1 eV on V)", "program": "dft", "known_error": "On oxides and halides with a U in our tests, it told rightly whether a magnet has a net moment or is an antiferromagnet in 158 of 184, missed measured ordered moments by 0.3 μB on average, and gave an order to 10 of 11 that really have none. Its competing phases and elements may have used any of our builds. Put on one zero, their energies agreed within 0.13 meV per atom in nine of ten, but about one magnetic run in fifty ended in another state."}, "notes": ["The moments are spins alone, and a site's is that within a sphere whose radius is about 0.4 of its atom's shortest bond.", "A label such as V1 counts that element's sites, in the structure's order.", "A U can give moments to a compound with one d electron that really has none, as it does the metal SrVO₃, and VO₂, whose ions really pair."], "caution": "Some of these results are doubtful; see the notes after them.", "values": {"magnetic_order": "ferromagnetic", "kind_of_order_is_decided_in_this_method": false, "net_moment_μB_per_formula_unit": 3.0, "magnetisation_T": 0.17, "site_moments_μB": {"V1": 0.78, "V2": 0.83, "V3": 0.77, "O5": -0.09, "O7": -0.03}, "list_of_orders": [{"order": "parallel spins", "energy_meV_per_magnetic_atom": 0}, {"order": "spins opposed in none of the V1–V3 pairs at 3.51 Å, none of the V1–V2 pairs at 3.76 Å, none of the V2–V3 pairs at 3.87 Å, none of the V3–V3 pairs at 4.95 Å and all of the V1–V2 pairs at 5.22 Å", "energy_meV_per_magnetic_atom": 0.2}, {"order": "spins opposed in none of the V1–V3 pairs at 3.51 Å, none of the V1–V2 pairs at 3.76 Å, none of the V2–V3 pairs at 3.87 Å, all of the V3–V3 pairs at 4.95 Å and none of the V1–V2 pairs at 5.22 Å", "energy_meV_per_magnetic_atom": 0.3}, {"order": "spins opposed in all of the V1–V3 pairs at 3.51 Å, none of the V1–V2 pairs at 3.76 Å, none of the V2–V3 pairs at 3.87 Å, none of the V3–V3 pairs at 4.95 Å and none of the V1–V2 pairs at 5.22 Å", "energy_meV_per_magnetic_atom": 1.9}]}, "structure": {"cell": {"a": 11.947, "b": 6.722, "c": 9.965, "beta": 91.72}, "sites": [["V", "4e", 0.1688, 0.1922, 0.2291], ["V", "4e", 0.2493, 0.6711, 0.1331], ["V", "4e", 0.3287, 0.2033, 0.022], ["P", "4e", 0.0844, 0.7113, 0.8772], ["P", "4e", 0.4128, 0.713, 0.3892], ["O", "4e", 0.04, 0.2269, 0.1251], ["O", "4e", 0.088, 0.0024, 0.3306], ["O", "4e", 0.1239, 0.7285, 0.0261], ["O", "4e", 0.1541, 0.6509, 0.2907], ["O", "4e", 0.2475, 0.2444, 0.3791], ["O", "4e", 0.2497, 0.1025, 0.6324], ["O", "4e", 0.2532, 0.0275, 0.1289], ["O", "4e", 0.3397, 0.6544, 0.9753], ["O", "4e", 0.3737, 0.7331, 0.2401], ["O", "4e", 0.4072, 0.0045, 0.9277], ["O", "4e", 0.4652, 0.2124, 0.6013]], "relaxed_in": "r²SCAN+U (U = 1 eV on V)", "starting_structure": "a calculated one from the Alexandria database"}, "ground_state": {"method": "r²SCAN+U", "program": "dft", "energy_above_hull_meV_per_atom": 39}, "notes_on_the_results": {"notes": ["By their coarse meshes of k-points, the list's energies can be several meV off.", "The magnetic order is undecided, since the lowest states are too close to rank with confidence. One of them has opposed spins and no net moment, and the values are for another. The pairs that O bridges at over 140° are V–O–V at 3.51 Å (178°).", "This is the lowest state found from 74 collinear starts. The list's distances and energies, per V, are from rougher runs with fewer k-points, on the structure relaxed from parallel spins. With the full k-points, and relaxed only where that promised a gain, the best other state lies 0.2 meV per V higher. The gap depends on the order: in r²SCAN+U and on the same k-points, another state, with opposed spins and no net moment, has a gap that is 0.06 eV wider. In the rougher runs, an opposed order at +2.2 meV per V has a gap in r²SCAN+U that is 0.24 eV wider than parallel spins'. The list leaves out further states, from +0.5 up.", "The electrons with a U may settle in several states, and this is the lowest that a search found in this cell."]}}